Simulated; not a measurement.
{"formula": "Mg6Ir2Pt", "space_group": "P-3m1", "property": "orbital make-up of the electronic states", "method": {"name": "r²SCAN, with Löwdin's projections of the states", "program": "our DFT code", "known_error": "In our tests on 61 crystals, our DFT code and VASP agreed within 0.05 eV on a centre and 1 point on a share nine times in ten, but another choice of orbitals often changes a share by 10 to 60% of itself, and typically moves a centre by 0.1 eV, or by 0.3 for an early metal's d and 0.7 for a metal's p."}, "notes": ["Our DFT code projects the states on free atoms' orbitals, made orthogonal by Löwdin's method, and our own script averages over energy, so counts and shares are approximate.", "A shell's centre is the mean energy of the middle 80% of its filled states, over all its element's atoms, and its marks are the means around their 10% and 90% points. Its count includes its share of the bonds, so a formally empty shell has one too.", "Energies are from the Fermi level, and states are counted down to −12 eV. A shell may have gaps between its marks, so its centre is a mean and needn't be a level. Weight in a distant band can pull a mark far out, and the centre too.", "Densities of states are of both spins, and are converged to about 5%, except beside narrow peaks and in dips. Those at the Fermi level are averaged over about 0.1 eV, so beside a steep edge they take in its tail.", "These states are calculated without spin–orbit coupling, which would split Ir 5d and Pt 5d."], "caution": "Some of these results are doubtful; see the notes after them.", "structure": {"cell": {"a": 4.505, "c": 8.446}, "sites": [["Mg", "2c", 0, 0, 0.3009], ["Mg", "2d", "1/3", "2/3", 0.0925], ["Mg", "2d", "1/3", "2/3", 0.4333], ["Ir", "2d", "1/3", "2/3", 0.7561], ["Pt", "1a", 0, 0, 0]], "relaxed_in": "r²SCAN", "starting_structure": "a calculated one from the Alexandria database"}, "values": {"filled_shells": {"Ir 5d": {"electrons_per_atom": 8.7, "centre_eV": -2.2, "lower_mark_eV": -3.8, "upper_mark_eV": -1.2}, "Pt 5d": {"electrons_per_atom": 9.5, "centre_eV": -3.44, "lower_mark_eV": -4.5, "upper_mark_eV": -1.9}}, "states_at_the_fermi_level_per_eV_per_atom": 0.2, "mean_states_per_eV_per_atom_in_ranges_from_the_fermi_level": {"−1.5 to 0 eV": 0.42, "−0.3 to 0 eV": 0.25, "0 to 0.3 eV": 0.2, "0 to 1.5 eV": 0.31}, "shares_at_the_fermi_level_percent": {"Ir 5d": 23, "Pt 5d": 4, "the rest": 74}, "states_at_the_fermi_level_per_eV_per_atom_of_its_element": {"Ir 5d": 0.21, "Pt 5d": 0.066}}, "ground_state": {"method": "r²SCAN", "program": "our DFT code", "energy_above_hull_meV_per_atom": 42, "magnetic_order": "none"}, "notes_on_the_results": {"notes": ["Within 1.5 eV of the Fermi level the density of states, per eV and atom and averaged over about 0.1 eV, is highest (0.98) at the lower end of that range. Within 1.5 eV of the Fermi level it is lowest (0.20) at +0.15 eV.", "The rest of the states lies in shells that aren't named, such as most elements' outer s, or in no orbital, as between the atoms. At the Fermi level it is so large that the named shells are a poor description. Most metals' empty p shells aren't projected on, so their neighbours' counts and shares take in part of that weight."]}, "run_times": {"this_property": ["Our DFT code, r²SCAN single point with density of states (9 atoms, 405 k-points, 2,312-point k-mesh for the density of states): 13 s on 16 vCPUs (AMD EPYC)."]}}